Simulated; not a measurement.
{"formula": "SrPtIn", "space_group": "P2_1/m", "property": "plasma frequency and Fermi velocity", "method": {"name": "r²SCAN", "program": "The DFT code and BoltzTraP2 26.3.1", "known_error": "In our tests on 28 metals, its plasma frequencies missed the measured ones by 13% in the median and were mostly too high, most of all in the magnets Fe and FeSn, at 1.7 and 2.6 times the measured."}, "notes": ["BoltzTraP2 interpolated the bands from 935 irreducible k-points. The sums over the Fermi surface are at 300 K, without spin–orbit coupling. The plasma frequency is Drude's, unscreened. All electrons are taken to have one mean free path λ, which isn't calculated. Correlations that make electrons heavier are left out."], "caution": "The crystal's structure or ground state is in some doubt; see the notes after the results.", "values": {"plasma_frequency_eV": 2.96, "rms_fermi_velocity_1e5_m_per_s": 3.86, "resistivity_times_mean_free_path_1e-16_ohm_m2": 23.6, "lowest_plasma_frequency_eV": 2.42, "highest_plasma_frequency_eV": 3.76, "resistivity_times_mean_free_path_along_best_axis_1e-16_ohm_m2": 14.6, "resistivity_times_mean_free_path_along_worst_axis_1e-16_ohm_m2": 36.6}, "structure": {"cell": {"a": 7.606, "b": 4.502, "c": 12.884, "beta": 89.84}, "sites": [["Sr", "2e", 0.0248, 0.25, 0.124], ["Sr", "2e", 0.1491, 0.25, 0.4214], ["Sr", "2e", 0.5272, 0.25, 0.2095], ["Pt", "2e", 0.2802, 0.25, 0.9238], ["Pt", "2e", 0.7246, 0.25, 0.4068], ["Pt", "2e", 0.7691, 0.25, 0.7473], ["In", "2e", 0.1421, 0.25, 0.7044], ["In", "2e", 0.51, 0.25, 0.5859], ["In", "2e", 0.6518, 0.25, 0.956]], "relaxed_in": "r²SCAN", "starting_structure": "a calculated one from the Alexandria database"}, "ground_state": {"method": "r²SCAN", "program": "dft", "energy_above_hull_meV_per_atom": 15, "magnetic_order": "none"}, "notes_on_the_results": {"notes": ["The plasma frequency is 3.76 eV along b, 2.50 at 23° from [101] and 2.42 at 6° from [10−1], with a root mean square of 2.96. On their own k-mesh, these sums have 0.55 states per eV and atom at the Fermi level.", "The resistivity times λ is 14.6 × 10⁻¹⁶ Ω m² along b, 31.6 at 13° from a and 36.6 at 13° from the normal to the ab plane, with a harmonic mean of 23.6.", "The remaining notes are on the crystal's structure and ground state.", "The crystal lies 15 meV per atom above another structure of this formula, one from the Materials Project in space group Pnma."]}, "run_times": {"this_property": ["r²SCAN single point with band energies, 8 runs (18 atoms, 120 k-points): from 13 s (bands at 54 k-points) to 2.5 min (bands at 341 k-points) on 16 vCPUs, summing to 11 min.", "BoltzTraP2, band interpolation and Boltzmann transport, 4 runs (18 atoms, 10 bands): from 2 s (54 irreducible k-points) to 6 s (935 irreducible k-points) on 4 vCPUs (Intel Xeon), summing to 15 s.", "Together these used 2.9 vCPU-hours."]}}